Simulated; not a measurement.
{"formula": "In3Ti2Cl9", "space_group": "Cmc2_1", "property": "relaxed structure and formation energy", "method": {"name": "r²SCAN+U+rVV10 (U = 1.4 eV on Ti)", "program": "dft", "known_error": "On oxides and halides with a U in our tests, it missed measured formation enthalpies by 0.03 eV per atom and volumes by 2% on average. Its competing phases and elements may have used any of our builds. Put on one zero, their energies agreed within 0.13 meV per atom in nine of ten, but about one magnetic run in fifty ended in another state."}, "notes": ["DFT took every step of the relaxation. No distortion of lower symmetry was looked for, except any that an order of spins or orbitals brings, so the crystal may be unstable against one.", "The hull is built from a list of measured and predicted phases of these elements, in the same method. Most of those were relaxed by a learned potential and then loosely by DFT, which in a few left the potential's cell as it was.", "The energies of the metals with a U, and of O₂, F₂ and Cl₂, each have a shift that is fitted to measured formation enthalpies.", "A label such as In1 counts that element's sites, in the structure's order.", "The formation energy is relative to fcc In, Ti's fitted energy and Cl₂'s fitted energy.", "Its gap is called direct or indirect in the zone of the magnetic cell, which is twice as large as the crystal's primitive cell and folds its bands.", "In our tests on five chlorides and bromides, the gap in r²SCAN with a U was up to 1.5 eV too narrow.", "r²SCAN+U+rVV10 can choose the wrong magnetic order, or give one to a crystal that really has none.", "A U can give moments to a compound with one d electron that really has none, as it does the metal SrVO₃, and VO₂, whose ions really pair.", "With a U, an order of the d orbitals can distort a crystal far more than it really does."], "caution": "Some of these results are doubtful; see the notes after them.", "values": {"formation_energy_eV_per_atom": -1.501, "energy_above_hull_meV_per_atom": 0, "band_gap_eV": 1.63, "gap_is_direct": true, "least_direct_gap_eV": 1.63, "density_g_per_cm3": 3.44, "volume_Å3_per_atom": 26.18, "magnetic_order": "antiferromagnetic", "kind_of_order_is_decided_in_this_method": true, "net_moment_μB_per_formula_unit": 0.0, "dimensions_of_bonding": 3, "is_polar": true, "nearest_neighbours_Å": {"Ti–Cl": 2.34, "In–Cl": 2.95}, "neighbours": {"In1": "9 Cl at 3.13 to 3.58 Å [3 more Cl at 3.88 to 3.95 Å]", "In2 and In3": "7 Cl at 2.95 to 3.53 Å [2 more Cl at 3.67 to 3.72 Å]", "Ti1 and Ti2": "6 Cl at 2.34 to 2.52 Å [TiCl₆ octahedron, angles 82 to 98°]", "Cl1": "1 Ti at 2.40 Å and 4 In (1 at 3.04, 1 at 3.17 and 2 at 3.53 Å)", "Cl2": "1 Ti at 2.39 Å and 3 In (1 at 2.95 and 2 at 3.52 Å)", "Cl3 and Cl4": "2 Ti at 2.49 to 2.52 Å (78 to 79° apart) and 2 In at 3.45 to 3.58 Å", "Cl5": "1 Ti at 2.34 Å and 3 In (1 at 3.13, 1 at 3.38 and 1 at 3.53 Å)", "Cl6": "1 Ti at 2.34 Å and 2 In at 3.15 and 3.26 Å"}, "shortest_distances_of_other_pairs_Å": {"Ti–Ti": 3.17, "In–Ti": 3.74}, "lowest_mixture_of_other_formulas": [{"formula": "TiCl3", "space_group": "P-1", "share_of_atoms": 0.571, "formation_energy_eV_per_atom": -1.898, "structure_is_from": "the Materials Project"}, {"formula": "In7Cl9", "space_group": "Pa-3", "share_of_atoms": 0.381, "formation_energy_eV_per_atom": -1.074, "structure_is_from": "the Materials Project"}, {"formula": "In", "share_of_atoms": 0.048}], "energy_above_that_mixture_meV_per_atom": -7}, "structure": {"cell": {"a": 7.002, "b": 12.052, "c": 17.373}, "sites": [["In", "4a", 0, 0.0073, 0], ["In", "4a", 0, 0.3004, 0.2928], ["In", "4a", 0, 0.319, 0.6674], ["Ti", "4a", 0, 0.3405, 0.8822], ["Ti", "4a", 0, 0.3409, 0.0647], ["Cl", "4a", 0, 0.1744, 0.1409], ["Cl", "4a", 0, 0.1763, 0.8051], ["Cl", "4a", 0, 0.4994, 0.4741], ["Cl", "8b", 0.2359, 0.2555, 0.9742], ["Cl", "8b", 0.2484, 0.0827, 0.6362], ["Cl", "8b", 0.2488, 0.084, 0.3105]], "relaxed_in": "r²SCAN+U+rVV10 (U = 1.4 eV on Ti)", "before_relaxation": {"source": "a calculated one from the Materials Project", "space_group": "P6_3mc", "cell": {"a": 7.099, "c": 17.298}, "sites": [["In", "2a", 0, 0, 0], ["In", "2b", "1/3", "2/3", 0.1701], ["In", "2b", "1/3", "2/3", 0.7785], ["Ti", "2b", "1/3", "2/3", 0.3822], ["Ti", "2b", "1/3", "2/3", 0.5532], ["Cl", "6c", 0.1727, 0.8273, 0.6304], ["Cl", "6c", 0.1737, 0.8263, 0.3061], ["Cl", "6c", 0.4939, 0.5061, 0.4689]]}}, "notes_on_the_results": {"notes": ["The crystal's relaxation began in space group P6_3mc with 28 atoms in the primitive cell, and didn't keep that symmetry.", "Through its 9 Cl, In1 shares faces with 3 Ti, edges with 1 In and 3 Ti, and corners with 11 In. Through its 7 Cl, In2 shares faces with 2 In and 1 Ti, edges with 2 Ti, and corners with 5 In. Through its 7 Cl, In3 shares faces with 2 In and 1 Ti, edges with 1 In and 2 Ti, and corners with 4 In. Through its 6 Cl, Ti1 shares faces with 1 In and 1 Ti, and edges with 5 In. Through its 6 Cl, Ti2 shares faces with 4 In and 1 Ti, and edges with 2 In.", "Started from a learned potential's guess instead, DFT ends with 12 of the 56 atoms over 0.15 Å from the places that are given, by up to 0.43 Å for In. That is 23 meV lower for all 56 atoms together.", "No other structure of this formula was found to lie lower.", "Occupations of the d shells' natural orbitals, out of 1 for each spin, with U = 1.4 eV on Ti: Ti1, majority 0.98, 0.27, 0.25, 0.11 × 2 and minority 0.23 × 2, 0.10, 0.09, 0.07; Ti2, majority 0.98, 0.27, 0.24, 0.11 × 2 and minority 0.23 × 2, 0.10, 0.09, 0.07.", "The electrons with a U may settle in several states, and this is the lowest that a search found in this cell. The orbitals with a U have less symmetry than the starting structure, and the atoms were free to follow."]}, "run_times": {"relaxation_and_ground_state": ["The learned potential PET-MAD, first guess at the structure, which DFT may not use (28 atoms): 10 s on 4 vCPUs (AMD EPYC).", "r²SCAN+U+rVV10 single point (28 atoms, 32 k-points, spin-polarised): 3.7 min on 16 vCPUs (Intel Xeon).", "r²SCAN+U+rVV10 search for the lowest filling of the orbitals, 5 runs (28 atoms, spin-polarised, light settings): from 8.4 min (4 k-points) to 32 min (9 k-points) on 4 vCPUs (Intel Xeon), summing to 1.8 h.", "r²SCAN+U+rVV10 search for the lowest filling of the orbitals, 2 runs (56 atoms, 4 k-points, spin-polarised, light settings): 62 s to 3.8 min each on 16 vCPUs (AMD EPYC).", "r²SCAN+U+rVV10 single point, 78 runs: from 6 s (28 atoms, 16 k-points, light settings) to 9.7 min (56 atoms, 16 k-points, spin-polarised, light settings) on 16 vCPUs, summing to 69 min.", "r²SCAN+U+rVV10 single point, 3 runs (28 atoms, light settings): from 22 s (16 k-points) to 41 s (32 k-points) on 4 vCPUs (Intel Xeon), summing to 1.7 min.", "r²SCAN+U+rVV10 relaxation, 45 runs: from 18 s (28 atoms, 16 k-points, 9 steps) to 22 min (56 atoms, 36 k-points, spin-polarised, 2 steps) on 16 vCPUs, summing to 2.4 h.", "r²SCAN+U+rVV10 single point with band energies, 3 runs (56 atoms, 36 k-points, spin-polarised): from 1.8 min (bands at 29 k-points) to 4.1 min (bands at 6 k-points) on 16 vCPUs, summing to 9.0 min.", "Together these used 69 vCPU-hours."]}}